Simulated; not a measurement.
{"formula": "Mn4AlSnC2", "space_group": "P-6m2", "property": "relaxed structure and formation energy", "method": {"name": "r²SCAN", "program": "dft", "known_error": "On magnetic metals in our tests, it missed measured formation enthalpies by 0.08 eV per atom and volumes by 2% on average. Its competing phases and elements may have used any of our builds. Put on one zero, their energies agreed within 0.13 meV per atom in nine of ten, but about one magnetic run in fifty ended in another state."}, "notes": ["A learned potential took the relaxation's first steps, and DFT finished it. No distortion of lower symmetry was looked for, except any that an order of spins or orbitals brings, so the crystal may be unstable against one.", "The values with spin–orbit coupling rest on a further run, with no atom moved and the spins started along c. All the others leave it out.", "The hull is built from a list of measured and predicted phases of these elements, in the same method. Most of those were relaxed by a learned potential and then loosely by DFT, which in a few left the potential's cell as it was.", "In our tests the cohesive energies of 22 transition metals missed by 0.4 eV per atom on average, and a compound carries its elements' errors in proportion.", "The states at the Fermi level are averaged over about 0.1 eV.", "A label such as Mn1 counts that element's sites, in the structure's order.", "Our list of phases has no other structure of this formula, so none was compared.", "r²SCAN puts grey tin, the reference for Sn, about 0.1 eV per atom too far below white tin, the metal (against the real difference in Mehl et al., arXiv:2010.07168). So a metal's formation energy can be about 0.1 eV too high for each Sn atom, as our fit to measured intermetallics also finds, with a wide scatter. That changes its energy above the hull only where elemental Sn is a competing phase.", "r²SCAN can give a metal moments that are too large, or that the real one lacks, and can choose the wrong order."], "values": {"formation_energy_eV_per_atom": -0.036, "energy_above_hull_meV_per_atom": 105, "cohesive_energy_eV_per_atom": 4.41, "band_gap_eV": 0.0, "states_at_fermi_level_per_eV_per_atom": 0.51, "unenhanced_sommerfeld_coefficient_mJ_per_K2_per_mol_of_atoms": 1.2, "density_g_per_cm3": 6.53, "volume_Å3_per_atom": 12.38, "magnetic_order": "antiferromagnetic", "kind_of_order_is_decided_in_this_method": true, "net_moment_μB_per_formula_unit": 0.0, "formation_energy_with_spin_orbit_eV_per_atom": -0.036, "band_gap_with_spin_orbit_eV": 0.0, "states_at_fermi_level_with_spin_orbit_per_eV_per_atom": 0.51, "dimensions_of_bonding": 3, "is_polar": false, "nearest_neighbours_Å": {"Mn–C": 2.0, "Mn–Al": 2.7, "Mn–Sn": 2.89}, "neighbours": {"Mn1": "3 C at 2.00 Å, 9 Mn (3 at 2.67 and 6 at 2.98 Å) and 3 Sn at 2.89 Å", "Mn2": "3 C at 2.00 Å, 9 Mn (3 at 2.67 and 6 at 2.98 Å) and 3 Al at 2.70 Å", "Al": "6 Mn at 2.70 Å and 6 Al at 2.98 Å [anticuboctahedron]", "Sn": "6 Mn at 2.89 Å and 6 Sn at 2.98 Å [anticuboctahedron]", "C": "6 Mn at 2.00 Å [CMn₆ octahedron, angles 84 to 96°]"}, "lowest_mixture_of_other_formulas": [{"formula": "Mn2AlC", "space_group": "P6_3/mmc", "share_of_atoms": 0.5, "formation_energy_eV_per_atom": -0.203, "structure_is_by_analogy": true}, {"formula": "Mn3SnC", "space_group": "Pm-3m", "share_of_atoms": 0.417, "formation_energy_eV_per_atom": -0.094, "structure_is_from": "the Materials Project"}, {"formula": "C", "share_of_atoms": 0.042}, {"formula": "Sn", "share_of_atoms": 0.042}], "energy_above_that_mixture_meV_per_atom": 105}, "structure": {"cell": {"a": 2.978, "c": 12.902}, "sites": [["Mn", "2g", 0, 0, 0.32], ["Mn", "2h", "1/3", "2/3", 0.1614], ["Al", "1a", 0, 0, 0], ["Sn", "1d", "1/3", "2/3", 0.5], ["C", "2i", "2/3", "1/3", 0.2403]], "relaxed_in": "r²SCAN", "before_relaxation": {"source": "a calculated one from the Open Quantum Materials Database", "space_group": "P-6m2", "cell": {"a": 2.979, "c": 12.49}, "sites": [["Mn", "2g", 0, 0, 0.3218], ["Mn", "2h", "1/3", "2/3", 0.1612], ["Al", "1a", 0, 0, 0], ["Sn", "1d", "1/3", "2/3", 0.5], ["C", "2i", "2/3", "1/3", 0.2416]]}}, "notes_on_the_results": {"notes": ["Through its 3 C, each Mn shares edges with 3 Mn, and corners with 9 Mn (Mn–C–Mn 96 to 180°). That count leaves out Al and Sn.", "The formation energy is relative to antiferromagnetic δ-Mn (lower in r²SCAN than its usual form), fcc Al, grey Sn and graphite."]}, "run_times": {"relaxation_and_ground_state": ["The learned potential PET-OMat, first guess at the structure, which DFT may not use (8 atoms): 10 s on 4 vCPUs (AMD EPYC).", "r²SCAN single point, 17 runs (8 atoms): from 12 s (507 k-points, light settings) to 56 s (1,156 k-points, spin-polarised) on 4 vCPUs (Intel Xeon), summing to 7.1 min.", "r²SCAN single point, 15 runs (spin-polarised): from 5 s (16 atoms, 338 k-points, light settings) to 27 s (16 atoms, 392 k-points, light settings) on 16 vCPUs, summing to 3.7 min.", "r²SCAN relaxation, 8 runs (spin-polarised): from 10 s (8 atoms, 507 k-points, 8 steps) to 47 s (16 atoms, 180 k-points, 6 steps) on 16 vCPUs, summing to 3.2 min.", "r²SCAN single point with band energies (16 atoms, 578 k-points, bands at 122 k-points, spin-polarised): 20 s on 16 vCPUs (AMD EPYC).", "r²SCAN single point with density of states (16 atoms, 200 k-points, 1,600-point k-mesh for the density of states, spin-polarised): 24 s on 16 vCPUs (AMD EPYC).", "r²SCAN+SOC single point with density of states (16 atoms, 200 k-points, 1,600-point k-mesh for the density of states): 64 s on 16 vCPUs (Intel Xeon).", "Together these used 2.8 vCPU-hours."]}}